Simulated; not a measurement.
{"formula": "Ni14AlAs", "space_group": "P4/mmm", "property": "plasma frequency and Fermi velocity", "method": {"name": "r²SCAN", "program": "The DFT code and BoltzTraP2 26.3.1", "known_error": "In our tests on 28 metals, its plasma frequencies missed the measured ones by 13% in the median and were mostly too high, most of all in the magnets Fe and FeSn, at 1.7 and 2.6 times the measured."}, "notes": ["BoltzTraP2 interpolated the bands from 5110 irreducible k-points. The sums over the Fermi surface are at 300 K, without spin–orbit coupling. The plasma frequency is Drude's, unscreened. All electrons are taken to have one mean free path λ, which isn't calculated. Correlations that make electrons heavier are left out.", "These are the figures of the magnetic order that is given, and can change much with that order.", "The remaining notes are on the crystal's structure and ground state.", "r²SCAN can give a metal moments that are too large, or that the real one lacks, and can choose the wrong order."], "caution": "The crystal's structure or ground state is in some doubt; see the notes after the results.", "values": {"plasma_frequency_eV": 3.65, "rms_fermi_velocity_1e5_m_per_s": 2.15, "resistivity_times_mean_free_path_1e-16_ohm_m2": 10.9, "lowest_plasma_frequency_eV": 3.29, "highest_plasma_frequency_eV": 3.82, "resistivity_times_mean_free_path_along_best_axis_1e-16_ohm_m2": 10.4, "resistivity_times_mean_free_path_along_worst_axis_1e-16_ohm_m2": 12.2, "spin_polarisation_of_current_percent": 38}, "structure": {"cell": {"a": 4.974, "c": 6.997}, "sites": [["Ni", "1a", 0, 0, 0], ["Ni", "1c", 0.5, 0.5, 0], ["Ni", "2e", 0, 0.5, 0.5], ["Ni", "2f", 0, 0.5, 0], ["Ni", "8r", 0.2497, 0.2497, 0.2452], ["Al", "1b", 0, 0, 0.5], ["As", "1d", 0.5, 0.5, 0.5]], "relaxed_in": "r²SCAN", "starting_structure": "a calculated one from the Alexandria database"}, "ground_state": {"method": "r²SCAN", "program": "dft", "energy_above_hull_meV_per_atom": 50, "magnetic_order": "ferromagnetic", "kind_of_order_is_decided_in_this_method": false}, "notes_on_the_results": {"notes": ["The plasma frequency is 3.82 eV in the ab plane and 3.29 along c, with a root mean square of 3.65.", "The resistivity times λ is 10.4 × 10⁻¹⁶ Ω m² in the ab plane and 12.2 along c, with a harmonic mean of 10.9.", "The mean plasma frequency is 3.04 eV for the majority spin and 2.03 eV for the minority spin, which add in squares. In these sums the two spins have 0.14 and 1.05 states per eV and atom, with root-mean-square velocities of 5.21 and 1.27 × 10⁵ m/s. With one relaxation time, the current's spin polarisation is 38%, in favour of the majority spin.", "The remaining notes are on the crystal's structure and ground state.", "The magnetic order is undecided, since the lowest states are too close to rank with confidence."]}, "run_times": {"this_property": ["r²SCAN single point with band energies, 42 runs (16 atoms, 1,200 k-points, spin-polarised): from 33 s to 2.2 min (both of those: bands at 160 k-points) on 16 vCPUs, summing to 39 min.", "BoltzTraP2, band interpolation and Boltzmann transport, 5 runs (16 atoms, 27 bands): from 7 s (60 irreducible k-points) to 37 s (1,869 irreducible k-points) on 4 vCPUs (AMD EPYC), summing to 81 s.", "BoltzTraP2, band interpolation and Boltzmann transport (16 atoms, 27 bands, 5,110 irreducible k-points): 3.4 min on 32 vCPUs (AMD EPYC).", "Together these used 12 vCPU-hours."]}}